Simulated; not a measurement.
{"formula": "YbSb2S4", "space_group": "Pnma", "property": "surface energy and work function", "of": {"face": "(1 0 0)", "termination": "S, with YbS at 1.16 Å and Sb at 2.17 Å beneath it as cut"}, "method": {"name": "r²SCAN on a slab", "program": "dft", "known_error": "In our r²SCAN tests on four faces of Fe and Ni, work functions were 0.25 to 1.0 eV too low, and Fe's mean surface energy matched measurement; other magnets' are untested."}, "notes": ["The slab was started in the crystal's magnetic order, and no other was tried at the face.", "Its f electrons can settle in other orbitals than the crystal's, which isn't checked directly. In our tests that moved a metal's surface energy by about 0.1 J/m², and made an oxide's far too high.", "The surface stress is rough: in our test on one face of a metal, it went from 0.8 to 1.9 N/m with the mesh and the thickness.", "Layers, chains or molecules can stay where the learned potential left them, with forces under the limit, so the outer atoms' moves are unsure.", "The moments are sizes, for each element's outermost atoms, however deep those lie. Each is within a sphere whose radius is about 0.4 of its atom's shortest bond, so a change in that bond at the face changes the value by that alone.", "The cut isn't flat, but goes round some atoms.", "The cut breaks 3.6 Yb–S (3.02 Å) bonds per nm², besides 3.6 Sb–S (3.24 Å) contacts, for the two new faces together.", "The slab is bare and stoichiometric. A learned potential (PET-OMat) chose its cut and starting positions, from which r²SCAN relaxed it, with its middle held. A reconstruction may have been missed, and no other thickness was tried.", "The values leave out spin–orbit coupling.", "The remaining notes are on the crystal's structure and ground state.", "r²SCAN binds trivalent Yb too weakly, by about 0.6 eV for each Yb atom beyond its usual error, and divalent YbCl₂ by 0.4, in our tests against measurement. It also puts Yb's filled 4f levels too high, which narrows the gap of a compound of divalent Yb or closes it."], "caution": "The crystal's structure or ground state is in some doubt; see the notes after the results.", "structure": {"cell": {"a": 12.37, "b": 3.718, "c": 14.744}, "sites": [["Yb", "4c", 0.224, 0.25, 0.1492], ["Sb", "4c", 0.3588, 0.25, 0.4447], ["Sb", "4c", 0.4498, 0.25, 0.8748], ["S", "4c", 0.1838, 0.25, 0.5267], ["S", "4c", 0.2785, 0.25, 0.7909], ["S", "4c", 0.4366, 0.25, 0.5959], ["S", "4c", 0.4564, 0.25, 0.2116]], "relaxed_in": "r²SCAN", "starting_structure": "a calculated one from the Materials Project", "slab": {"atoms": 28, "thickness_A": 12.4, "surface_cell": {"a": 3.72, "b": 14.74, "gamma": 90.0}}}, "values": {"surface_energy_J_per_m2": 0.2, "work_function_eV": 5.39, "tensile_surface_stress_averaged_over_directions_N_per_m": 0.3, "outer_atoms_move_out_from_slab_middle_A": {"S": 0.01}, "moment_within_spheres_of_topmost_atoms_μB": {"Yb": 0.52}, "their_moment_within_spheres_in_the_crystal_μB": {"Yb": 0.49}}, "ground_state": {"method": "r²SCAN", "program": "dft", "energy_above_hull_meV_per_atom": 64, "magnetic_order": "antiferromagnetic", "kind_of_order_is_decided_in_this_method": false}, "notes_on_the_results": {"notes": ["The remaining notes are on the crystal's structure and ground state.", "The crystal's relaxation moved far from the starting structure.", "The magnetic order is undecided, since the lowest states are too close to rank with confidence. Only some starts reach its moments, and DFT often gives such a metal moments that the real one lacks, so this one's may not be real.", "With an open 4f shell on Yb, the crystal may really have a gap: in our tests r²SCAN left none in NaYbS₂, to which HSE06 gave 2.2 eV."]}, "run_times": {"this_property": ["The learned potential PET-OMat, first guess at the structure, which DFT may not use (28 atoms): 9 s on 4 vCPUs (AMD EPYC).", "The learned potential PET-OMat, screening and relaxations of candidate slabs, 4 runs: from 65 s (at most 96 atoms, 1 face) to 5.8 min (at most 96 atoms, 8 faces) on 16 vCPUs, summing to 12 min.", "r²SCAN relaxation in a fixed cell, 3 runs (spin-polarised, cell with vacuum, 8 steps): from 2.5 min (28 atoms, 30 k-points) to 7.7 min (56 atoms, 20 k-points) on 16 vCPUs (Intel Xeon), summing to 14 min.", "r²SCAN single point, 6 runs (spin-polarised): from 90 s (28 atoms, 75 k-points, cell with vacuum) to 5.1 min (28 atoms, 60 k-points, cell with vacuum) on 16 vCPUs (Intel Xeon), summing to 25 min.", "Together these used 14 vCPU-hours.", "These runs were for 3 cuts of its faces together."]}}